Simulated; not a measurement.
{"formula": "Co6GeSi", "space_group": "P4/mmm", "property": "magnetic ground state among collinear orders", "method": {"name": "r²SCAN", "program": "dft", "known_error": "On metals of V to Ni other than oxides and halides in our tests, it told rightly whether a magnet has a net moment or is an antiferromagnet in 82 of 96, made strong magnets' net moments 14% too large on average, and gave moments to 13 of 22 that have no magnetic order. Its competing phases and elements may have used one too. Put on one zero, their energies agreed within 0.13 meV per atom in nine of ten, but about one magnetic run in fifty ended in another state."}, "notes": ["The moments are spins alone, and a site's is that within a sphere whose radius is about 0.4 of its atom's shortest bond.", "A label such as Co1 counts that element's sites, in the structure's order.", "Moments that are too large can reverse the polarisation's sign, as they do in iron.", "r²SCAN puts the magnetic metals Cr, Fe and Co too low in energy beside many of their compounds, so one that has been made can seem unstable, most of all where that element is among its competing phases.", "In our tests r²SCAN made most magnetic metals' net moments too large, a few by over half. A weak moment can be several times too large, and even a large one may not be real."], "caution": "Some of these results are doubtful; see the notes after them.", "values": {"magnetic_order": "ferromagnetic", "kind_of_order_is_decided_in_this_method": true, "net_moment_μB_per_formula_unit": 10.06, "magnetisation_T": 1.31, "site_moments_μB": {"Co1": 2.13, "Co2": 2.16, "Co3": 1.55}, "spin_polarisation_at_fermi_level_percent": -50, "list_of_orders": [{"order": "parallel spins", "energy_meV_per_magnetic_atom": 0}, {"order": "spins opposed in none of the Co2–Co3 pairs at 2.41 Å and half of the Co1–Co3 pairs at 2.47 Å", "energy_meV_per_magnetic_atom": 86}, {"order": "spins opposed in 1/4 of the Co2–Co3 pairs at 2.41 Å and 1/4 of the Co1–Co3 pairs at 2.47 Å", "energy_meV_per_magnetic_atom": 104}, {"order": "spins opposed in all of the Co2–Co3 pairs at 2.41 Å and none of the Co1–Co3 pairs at 2.47 Å", "energy_meV_per_magnetic_atom": 131}]}, "structure": {"cell": {"a": 3.949, "c": 5.741}, "sites": [["Co", "1a", 0, 0, 0], ["Co", "1b", 0, 0, 0.5], ["Co", "4i", 0, 0.5, 0.2598], ["Ge", "1c", 0.5, 0.5, 0], ["Si", "1d", 0.5, 0.5, 0.5]], "relaxed_in": "r²SCAN", "starting_structure": "a guess, made by putting other elements into another crystal's structure, and relaxing or resizing it with learned potentials"}, "ground_state": {"method": "r²SCAN", "program": "dft", "energy_above_hull_meV_per_atom": 40}, "notes_on_the_results": {"notes": ["By their coarse meshes of k-points, the list's energies can be several meV off.", "The polarisation is averaged over about 0.1 eV, and is negative since it favours the minority spin.", "The crystal's relaxation moved far from the starting structure.", "This is the lowest state found from 30 collinear starts. The list's distances and energies, per Co, are from rougher runs with fewer k-points, on one structure close to the final one. With the two compared states relaxed and with the full k-points, the best other state of short period lies 92 meV per Co higher. An order that turns over less often, as with two layers up and two down, lies closer to parallel spins, at +77 meV per Co with the full k-points, but isn't counted as the best other state. The list leaves out further states, from +116 up."]}}